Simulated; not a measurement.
{"formula": "Rb2NaCoF6", "space_group": "Immm", "property": "orbital make-up of the electronic states", "method": {"name": "r²SCAN+U (U = 2.3 eV on Co), with Löwdin's projections of the states", "program": "our DFT code", "known_error": "In our tests on eleven compounds of Cr to Ni, VASP's U, which acts on other orbitals than our DFT code's, gave the d states 1 to 9 points more of the valence edge, in one made the lowest empty state another band's, and moved the d states' centre up by up to 0.4 eV and the anion's p down by up to 0.6 in the five where those were compared, while another choice of orbitals often changes a share by 10 to 60% of itself."}, "notes": ["Our DFT code projects the states on free atoms' orbitals, made orthogonal by Löwdin's method, and our own script averages over energy, so counts and shares are approximate.", "A shell's centre is the mean energy of the middle 80% of its filled states, over all its element's atoms, and its marks are the means around their 10% and 90% points. Its count includes its share of the bonds, so a formally empty shell has one too.", "What a shell has below the lowest energy that is counted, as in the 2s bands of N, O and F, is left out, so its count can be short.", "Energies are from the valence-band top, and states are counted down to −12 eV, or −17 for Rb 4p. A shell may have gaps between its marks, so its centre is a mean and needn't be a level. Weight in a distant band can pull a mark far out, and the centre too.", "The U lowers the filled states of the shell that it acts on and raises the empty ones, so these figures depend on its size.", "The shares of the highest filled and the lowest empty state are means over any states that are degenerate with them. Those within 0.3 eV can differ, since a flatter band nearby can outweigh that state.", "The rest of the states lies in shells that aren't named, such as most elements' outer s, or in no orbital, as between the atoms. Most metals' empty p shells aren't projected on, so their neighbours' counts and shares take in part of that weight.", "These states are calculated without spin–orbit coupling, which would split Rb 4p.", "The remaining notes are on the crystal's structure and ground state.", "In our tests on five chlorides and bromides, the gap in r²SCAN with a U was up to 1.5 eV too narrow. We have tested no fluoride, whose gap may be several eV too narrow.", "r²SCAN+U can choose the wrong magnetic order, or give one to a crystal that really has none.", "With a U, an order of the d orbitals can distort a crystal far more than it really does."], "caution": "The crystal's structure or ground state is in some doubt; see the notes after the results.", "values": {"filled_shells": {"Rb 4p": {"electrons_per_atom": 6.0, "centre_eV": -7.26, "lower_mark_eV": -7.4, "upper_mark_eV": -6.9}, "Co 3d": {"electrons_per_atom": 6.6, "centre_eV": -4.22, "lower_mark_eV": -6.2, "upper_mark_eV": -0.3}, "F 2p": {"electrons_per_atom": 5.7, "centre_eV": -1.8, "lower_mark_eV": -3.5, "upper_mark_eV": -0.8}}, "shares_within_0.3_eV_of_the_valence_band_top_percent": {"F 2p": 62, "Co 3d": 36, "the rest": 2}, "shares_within_0.3_eV_of_the_conduction_band_bottom_percent": {"Co 3d": 87, "F 2p": 13, "the rest": 1}, "shares_of_the_highest_filled_state_percent": {"Co 3d": 53, "F 2p": 46, "the rest": 1}, "shares_of_the_lowest_empty_state_percent": {"Co 3d": 85, "F 2p": 14, "the rest": 1}}, "structure": {"cell": {"a": 5.897, "b": 5.955, "c": 8.448}, "sites": [["Rb", "4i", 0, 0, 0.2508], ["Na", "2b", 0, 0.5, 0.5], ["Co", "2d", 0.5, 0, 0.5], ["F", "4j", 0.5, 0, 0.269], ["F", "8n", 0.2262, 0.2697, 0]], "relaxed_in": "r²SCAN+U (U = 2.3 eV on Co)", "starting_structure": "a calculated one from the Materials Project"}, "ground_state": {"method": "r²SCAN+U", "program": "our DFT code", "energy_above_hull_meV_per_atom": 0, "magnetic_order": "antiferromagnetic"}, "notes_on_the_results": {"notes": ["The highest energy at which Rb 4p holds most of the states is −7.03 eV, and the next band begins 0.75 eV above that.", "The remaining notes are on the crystal's structure and ground state.", "The crystal's structure is within 0.1 Å of space group Fm-3m.", "The crystal's relaxation began in space group Fm-3m with 10 atoms in the primitive cell, and didn't keep that symmetry.", "The electrons with a U may settle in several states, and this is the lowest that a search found in this cell."]}, "run_times": {"this_property": ["Our DFT code, r²SCAN+U single point with density of states (20 atoms, 75 k-points, 700-point k-mesh for the density of states, spin-polarised): 56 s on 16 vCPUs (AMD EPYC)."]}}